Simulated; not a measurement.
{"formula": "C15H13Cl2N5Zn", "space_group": "C2/c", "property": "refractive index and optical absorption", "method": {"name": "r²SCAN+rVV10 by independent particles, moved to HSE06's gap, without excitons, local fields, phonons or spin–orbit coupling", "program": "dft", "known_error": "In our tests on three crystals of molecules or rare-gas atoms the refractive index was 6 to 9% too high, partly because their relaxed cells are denser than the measured ones."}, "notes": ["Local fields, which are strong in a molecule or a molecular ion, would lower the index most along its bonds, and can halve the birefringence.", "The onsets rest on HSE06's gap, which is too narrow in such crystals, and leave out excitons, which lower a real edge and so take back much of that error, or reverse it. In our two tests, that gap lay 0.3 and 0.4 eV above the measured edge of absorption.", "Coordinates of k are in the reciprocal axes of the conventional cell.", "The remaining notes are on the crystal's structure and ground state.", "In a crystal of molecules, the gap in r²SCAN+rVV10 was typically 35 to 45% narrower than by G₀W₀ in our tests."], "structure": {"cell": {"a": 7.159, "b": 17.162, "c": 12.559, "beta": 101.22}, "sites": [["Zn", "4e", 0, 0.0883, 0.25], ["C", "4e", 0, 0.8037, 0.25], ["C", "8f", 0.0628, 0.3875, 0.407], ["C", "8f", 0.0733, 0.0743, 0.8407], ["C", "8f", 0.0747, 0.1557, 0.8435], ["C", "8f", 0.0802, 0.3284, 0.4845], ["C", "8f", 0.1545, 0.4575, 0.4324], ["C", "8f", 0.1901, 0.343, 0.5852], ["C", "8f", 0.2372, 0.0325, 0.4623], ["N", "4e", 0, 0.9668, 0.25], ["N", "8f", 0.1493, 0.0382, 0.9375], ["N", "8f", 0.22, 0.0889, 0.3878], ["H", "4e", 0, 0.7407, 0.25], ["H", "8f", 0.0107, 0.2726, 0.4662], ["H", "8f", 0.026, 0.3785, 0.1724], ["H", "8f", 0.1376, 0.1853, 0.9179], ["H", "8f", 0.1728, 0.0763, 1.0015], ["H", "8f", 0.1426, 0.5055, 0.3752], ["H", "8f", 0.2116, 0.2995, 0.6488], ["Cl", "8f", 0.1928, 0.1521, 0.1455]], "relaxed_in": "r²SCAN+rVV10", "starting_structure": "a measured one from the Crystallography Open Database"}, "values": {"refractive_index_at_long_wavelengths": 1.87, "electronic_permittivity": 3.51, "refractive_index_at_589_nm": 1.96, "refractive_index_at_589_nm_by_polarisation": {"at 21° from a": 1.63, "at 33° from c": 2.1, "along b": 2.11}, "birefringence_at_long_wavelengths": 0.391, "birefringence_at_589_nm": 0.479, "abbe_number": 12, "onset_of_direct_absorption_at_1_per_μm_eV": 3.56, "onset_above_band_gap_eV": 0.03, "onset_of_direct_absorption_at_10_per_μm_eV": 3.56, "direct_absorption_at_589_nm_per_μm": 0, "efficiency_of_an_ideal_solar_cell_0.5_μm_thick_by_direct_absorption_percent": 1.0}, "ground_state": {"method": "r²SCAN+rVV10", "program": "dft", "energy_above_hull_meV_per_atom": 185, "magnetic_order": "none"}, "notes_on_the_results": {"notes": ["Every transition is moved up by 0.69 eV, which makes the least direct gap 3.56 eV, as in HSE06. The band gap in HSE06 is 3.53 eV, and without phonons nothing is absorbed between the two.", "The transition across r²SCAN+rVV10's least direct gap, at a point near k = (0.3, 0.33, −0.17), is weak: its Kane energy 2|p|²/m is 0.58 eV, as a mean over polarisations. The first transition at that point whose mean Kane energy is 1 eV or more lies 0.71 eV higher. But absorption is strong just above that gap, so the transition across the least direct gap doesn't describe the edge.", "Some polarisation reaches 1 per μm at 3.56 eV, and at 3.65 eV all of them do, a spread of 0.09 eV. The first polarisation lies at 36° from c and the last at 26° from a, 89° apart.", "Up to 11 eV, the mean ε₂, smoothed by 0.1 eV, has peaks of 4.5 at 3.8 eV, 2.1 at 5.2 eV, 3.0 at 6.4 eV and 1.8 at 8.0 eV.", "The remaining notes are on the crystal's structure and ground state.", "Its volume ends 6% smaller than in the measured structure from which it began. The calculation leaves out thermal and zero-point expansion."]}, "run_times": {"this_property": ["HSE06 single point with band energies (72 atoms, 12 k-points, bands at 4 k-points): 66 s on 32 vCPUs (Intel Xeon).", "r²SCAN+rVV10 single point with independent-particle optics (72 atoms, 24 k-points, 12-point k-mesh for the optics, 303 bands, k·p interpolation between the k-points): 71 s on 16 vCPUs (Intel Xeon).", "r²SCAN+rVV10 single point with independent-particle optics (72 atoms, 24 k-points, 1 k-point for the optics, 102 empty bands): 50 s on 16 vCPUs (Intel Xeon).", "Together these used 67 vCPU-minutes."]}}